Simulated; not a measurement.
{"formula": "C22H16N2O14", "space_group": "P-1", "property": "effective masses", "method": {"name": "r²SCAN+rVV10 without spin–orbit coupling or phonons, as the bare bands' conductivity masses, averaged over each edge's carriers at 300 K", "program": "The DFT code and BoltzTraP2 26.3.1"}, "notes": ["A carrier's mass is the harmonic mean over directions.", "The distance to the next band is the least at one k-point, among the states within 0.1 eV of the edge.", "A density-of-states mass gives the effective density of states at 300 K, and can lie under the conductivity mass where a band isn't parabolic.", "Values are capped at 50 mₑ. A heavier mass is only rough, and the interpolation's noise can make it far too light.", "Coordinates of k are in the reciprocal axes of the conventional cell.", "The remaining notes are on the crystal's structure and ground state.", "In a crystal of molecules, the gap in r²SCAN+rVV10 was typically 35 to 45% narrower than by G₀W₀ in our tests."], "values": {"electron_mass_mₑ": 39, "electron_masses_by_direction_mₑ": {"at 9° from c": 17, "at 10° from [1−10]": "over 50", "at 12° from [110]": "over 50"}, "electron_density_of_states_mass_mₑ": 16, "effective_density_of_conduction_states_at_300_K_per_cm3": 1.6e+21, "conduction_bottom_at": "near k = (−0.34, 0.32, 0.08)", "distance_to_the_next_conduction_band_eV": 0.4, "hole_mass_mₑ": 25, "hole_masses_by_direction_mₑ": {"at 15° from [111]": 13, "at 19° from [1−10]": 25, "at 17° from [11−1]": "over 50"}, "hole_density_of_states_mass_mₑ": 14, "effective_density_of_valence_states_at_300_K_per_cm3": 1.4e+21, "valence_top_at": "zone-boundary point k = (0.5, 0, 0.5)", "distance_to_the_next_valence_band_eV": 0.13}, "structure": {"cell": {"a": 7.714, "b": 7.996, "c": 8.558, "alpha": 78.73, "beta": 80, "gamma": 81.07}, "sites": [["C", "2i", 0.0257, 0.072, 0.3421], ["C", "2i", 0.0425, 0.1628, 0.4575], ["C", "2i", 0.1594, 0.5488, 0.0591], ["C", "2i", 0.2967, 0.4204, 0.991], ["C", "2i", 0.3185, 0.4193, 0.826], ["C", "2i", 0.3308, 0.9121, 0.8811], ["C", "2i", 0.4089, 0.3095, 0.0874], ["C", "2i", 0.4306, 0.7988, 0.1481], ["C", "2i", 0.4536, 0.3081, 0.7566], ["C", "2i", 0.4533, 0.799, 0.9832], ["C", "2i", 0.4679, 0.2982, 0.5832], ["H", "2i", 0.0438, 0.1245, 0.2147], ["H", "2i", 0.0611, 0.6281, 0.2542], ["H", "2i", 0.0801, 0.2913, 0.4291], ["H", "2i", 0.1299, 0.0792, 0.8782], ["H", "2i", 0.2302, 0.5052, 0.7517], ["H", "2i", 0.3243, 0.884, 0.2018], ["H", "2i", 0.3895, 0.8182, 0.5788], ["H", "2i", 0.3928, 0.3113, 0.2155], ["O", "2i", 0.029, 0.1776, 0.7251], ["O", "2i", 0.0821, 0.6689, 0.9759], ["O", "2i", 0.1328, 0.5233, 0.2191], ["O", "2i", 0.2068, 0.012, 0.958], ["O", "2i", 0.3442, 0.9152, 0.7358], ["O", "2i", 0.356, 0.3677, 0.4992], ["O", "2i", 0.3853, 0.7985, 0.4688], ["N", "2i", 0.0154, 0.0913, 0.6153]], "relaxed_in": "r²SCAN+rVV10", "starting_structure": "a measured one from the Crystallography Open Database"}, "ground_state": {"method": "r²SCAN+rVV10", "program": "dft", "energy_above_hull_meV_per_atom": 237, "magnetic_order": "none"}, "notes_on_the_results": {"notes": ["Electrons, whose edge lies at a point near k = (−0.34, 0.32, 0.08): 16.8 mₑ at 9° from c, 100 at 10° from [1−10] and 150 at 12° from [110], with a harmonic mean of 39.4. Their density-of-states mass, with all bands and valleys, is 15.7 mₑ. At the edge's own wavevector, the next band lies 0.60 eV higher. Among the states within 0.1 eV of the edge, that vertical distance falls to about 0.40 eV.", "Holes, whose edge lies at the zone-boundary point k = (0.5, 0, 0.5): 13.4 mₑ at 15° from [111], 25.3 at 19° from [1−10] and 170 at 17° from [11−1], with a harmonic mean of 25.0. Their density-of-states mass, with all bands and valleys, is 14.3 mₑ. At the edge's own wavevector, the next band lies 0.23 eV lower. Among the states within 0.1 eV of the edge, that vertical distance falls to about 0.13 eV."], "on_the_method": {"known_error": "We have no test on crystals of molecules or on bands as narrow as its electrons' and holes', whose masses depend strongly on the functional, and whose real carriers often hop as small polarons."}}, "run_times": {"this_property": ["r²SCAN+rVV10 single point with band energies, 5 runs (54 atoms, 3×3×3 k-mesh): from 7 s (bands at 1 k-point) to 35 s (bands at 320 k-points) on 16 vCPUs (AMD EPYC), summing to 1.9 min.", "BoltzTraP2, band interpolation and Boltzmann transport (54 atoms, 8 bands, 253 irreducible k-points): 4 s on 4 vCPUs (AMD EPYC).", "Together these used 31 vCPU-minutes."]}}